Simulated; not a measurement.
{"formula": "W7Mo", "space_group": "R-3m", "property": "relaxed structure and formation energy", "method": {"name": "r²SCAN", "program": "dft", "known_error": "On alloys and other crystals with few anions or none in our tests, it missed measured formation enthalpies by 0.05 eV per atom and volumes by 1.5% on average. Its competing phases and elements may have used one too. Put on one zero, their energies agreed within 0.13 meV per atom in nine of ten, but about one magnetic run in fifty ended in another state."}, "notes": ["A learned potential took the relaxation's first steps, and DFT finished it. No distortion of lower symmetry was looked for, except any that an order of spins or orbitals brings, so the crystal may be unstable against one.", "The values with spin–orbit coupling rest on a further run, with no atom moved. All the others leave it out.", "The hull is built from a list of measured and predicted phases of these elements, in the same method. Most of those were relaxed by a learned potential and then loosely by DFT, which in a few left the potential's cell as it was.", "In our tests the cohesive energies of 22 transition metals missed by 0.4 eV per atom on average, and a compound carries its elements' errors in proportion.", "The states at the Fermi level are averaged over about 0.1 eV.", "A label such as W1 counts that element's sites, in the structure's order.", "The formation energy is relative to bcc W and bcc Mo.", "Our list of phases has no other structure of this formula, so none was compared."], "structure": {"cell": {"a": 8.956, "c": 10.97}, "sites": [["W", "6c", 0, 0, 0.1251], ["W", "18h", 0.1666, 0.8334, 0.4583], ["W", "18h", 0.1666, 0.8334, 0.7083], ["Mo", "6c", 0, 0, 0.3751]], "relaxed_in": "r²SCAN", "before_relaxation": {"source": "a calculated one from the Alexandria database", "space_group": "R-3m", "cell": {"a": 9.001, "c": 11.025}, "sites": [["W", "6c", 0, 0, 0.1251], ["W", "18h", 0.1666, 0.8334, 0.4583], ["W", "18h", 0.1666, 0.8334, 0.7083], ["Mo", "6c", 0, 0, 0.375]]}}, "values": {"formation_energy_eV_per_atom": -0.003, "energy_above_hull_meV_per_atom": 0, "cohesive_energy_eV_per_atom": 7.68, "band_gap_eV": 0.0, "states_at_fermi_level_per_eV_per_atom": 0.37, "unenhanced_sommerfeld_coefficient_mJ_per_K2_per_mol_of_atoms": 0.88, "density_g_per_cm3": 18.08, "volume_Å3_per_atom": 15.88, "magnetic_order": "none", "formation_energy_with_spin_orbit_eV_per_atom": -0.001, "band_gap_with_spin_orbit_eV": 0.0, "states_at_fermi_level_with_spin_orbit_per_eV_per_atom": 0.38, "dimensions_of_bonding": 3, "is_polar": false, "nearest_neighbours_Å": {"W–Mo": 2.74}, "neighbours": {"W1": "1 Mo at 2.74 Å and 13 W (7 at 2.74 to 2.75 and 6 at 3.16 to 3.17 Å)", "W2": "3 Mo (1 at 2.74 and 2 at 3.17 Å) and 11 W (7 at 2.74, 2 at 3.16 and 2 at 3.17 Å)", "W3": "1 Mo at 2.74 Å and 13 W (7 at 2.74, 3 at 3.16 and 3 at 3.17 Å)", "Mo": "13 W (7 at 2.74 and 6 at 3.17 Å) and 1 Mo at 2.74 Å"}, "lowest_mixture_of_other_formulas": [{"formula": "W", "share_of_atoms": 0.75}, {"formula": "WMo", "space_group": "Pm-3m", "share_of_atoms": 0.25, "formation_energy_eV_per_atom": -0.008, "structure_is_from": "OQMD"}], "energy_above_that_mixture_meV_per_atom": -1}, "notes_on_the_results": {"notes": ["The relaxed crystal is itself among the listed phases, one from Alexandria.", "No lower state came from starting with parallel spins."]}, "run_times": {"relaxation_and_ground_state": ["The learned potential PET-MAD, first guess at the structure, which DFT may not use (16 atoms): 12 s on 4 vCPUs (AMD EPYC).", "r²SCAN single point, 5 runs (16 atoms): from 10 s (128 k-points, light settings) to 37 s (500 k-points) on 4 vCPUs, summing to 97 s.", "r²SCAN relaxation, 2 runs (16 atoms): 39 s (175 k-points, 5 steps) and 52 s (500 k-points, 4 steps) on 4 vCPUs.", "r²SCAN single point with band energies (16 atoms, 196 k-points, bands at 98 k-points): 62 s on 4 vCPUs (Intel Xeon Platinum 8488C).", "r²SCAN single point with density of states (16 atoms, 108 k-points, 864-point k-mesh for the density of states): 27 s on 4 vCPUs (Intel Xeon 6975P-C).", "r²SCAN+SOC single point with density of states (16 atoms, 108 k-points, 864-point k-mesh for the density of states): 4 s on one H100 GPU.", "Together these used 19 vCPU-minutes and 4 s of an H100."]}}